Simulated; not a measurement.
{"property": "segregation of a dopant, solute or vacancy to a planar fault", "host": "Rh", "host_structure": "fcc", "fault": "coherent twin boundary on (1 1 1)", "guest": "Y on a site of Rh", "series": ["Guests on sites of Rh at the coherent twin boundary on (1 1 1) in fcc Rh"], "definition": "A segregation energy is that of the cell with the guest at a site, less that with it at the reference, 8.8 Å from the fault's middle. A negative one means that the fault binds the guest.", "method": "r²SCAN, with plane waves and PAW, in a fixed periodic cell of 192 sites, in which the faults lie 18 Å apart and the guest 9.3 Å from its images. The learned potential PET-MAD, which knows no charge, relaxed 15 starts, with the guest or its neighbours pushed off each site. r²SCAN relaxed every atom, from each ideal site, keeping each start's symmetry. The plane waves faded out smoothly about a cutoff of 450 eV, with Gaussian smearing of 0.2 eV, and energies are taken to zero width. It was relaxed on 4×4×1 k-points, and its energy is on 7×7×2. The DFT code's search for lower electronic states ran on each final structure, on the coarser mesh, and included magnetic ones. PBEsol and RPBE repeated the main sites as single points on r²SCAN's structures, at 360 and 360 eV. The structures were scaled by 0.995 for PBEsol and 1.014 for RPBE, which brings the pure host to that functional's own volume. There is no spin–orbit coupling, and no vibration or temperature. Neighbours are listed out to 3.28 Å, or to 1.22 times the nearest one's distance if that is more.", "known_errors": "No segregation energy has been checked directly. The changes that they imply in an intrinsic fault's energy missed their check against four measured alloys of Cu and Ag, with 5 to 10% of solute: all fell, as measured, but the median error was 75% (8 mJ/m²), and the three of Cu fell too far. Wider or longer cells, or denser k-meshes, moved the energies of ten substitutional solutes in nonmagnetic elemental metals by 0.005 eV (5%) on average, and at most by 0.02. Larger cells weren't tried in compounds. A search with three times the starts and no symmetry changed one of 13 cases drawn at random, none of them an interstitial, by over 0.01 eV. That was Ni in TiN, by 0.06, which can leave its site in several directions. A metal's expansion is an estimate, corrected by the finer mesh's stress and a guessed stiffness, and can differ by 0.05 Å from its relaxed structure's.", "segregation_energy_on_the_site_nearest_the_fault's_middle_eV": {"r2SCAN": -0.06, "PBEsol": -0.058, "RPBE": -0.051}, "agreement": "The methods agree on the sign. They span 0.009, or 16% of their mean size.", "lowest_site_near_the_fault": {"height_ang": -2.2, "segregation_energy_eV": {"r2SCAN": -0.147, "PBEsol": -0.127, "RPBE": -0.118}}, "sites": [{"height_ang": 0.0, "segregation_energy_eV": {"r2SCAN": -0.06, "PBEsol": -0.058, "RPBE": -0.051}, "r2SCAN": {"without_the_guest": {"stacking": "hexagonal", "neighbours_ang": "6 Rh at 2.688, 6 Rh at 2.693", "bader_charge_e": -0.01}, "neighbours_ang": "6 Rh at 2.750, 6 Rh at 2.763", "move_off_the_site_ang": 0.0, "bader_charge_e": 1.57, "segregation_on_the_coarser_mesh_eV": -0.044}}, {"height_ang": -2.2, "segregation_energy_eV": {"r2SCAN": -0.147, "PBEsol": -0.127, "RPBE": -0.118}, "r2SCAN": {"without_the_guest": {"stacking": "cubic", "neighbours_ang": "3 Rh at 2.682, 6 Rh at 2.688, 3 Rh at 2.693", "bader_charge_e": 0.01}, "neighbours_ang": "6 Rh at 2.742, 3 Rh at 2.758, 3 Rh at 2.789", "move_off_the_site_ang": 0.04, "bader_charge_e": 1.58, "segregation_on_the_coarser_mesh_eV": -0.158}}, {"height_ang": -4.39, "segregation_energy_eV": {"r2SCAN": 0.037}, "r2SCAN": {"without_the_guest": {"stacking": "cubic", "neighbours_ang": "3 Rh at 2.682, 9 Rh at 2.688", "bader_charge_e": 0.0}, "neighbours_ang": "6 Rh at 2.743, 6 Rh at 2.767", "move_off_the_site_ang": 0.01, "bader_charge_e": 1.58, "segregation_on_the_coarser_mesh_eV": 0.034}}, {"height_ang": -6.58, "segregation_energy_eV": {"r2SCAN": 0.016}, "r2SCAN": {"without_the_guest": {"stacking": "cubic", "neighbours_ang": "12 Rh at 2.688", "bader_charge_e": 0.0}, "neighbours_ang": "6 Rh at 2.743, 6 Rh at 2.771", "move_off_the_site_ang": 0.0, "bader_charge_e": 1.58, "segregation_on_the_coarser_mesh_eV": 0.005}}, {"height_ang": -8.78, "role": "the reference", "stands_at_eV": 0.0, "r2SCAN": {"without_the_guest": {"stacking": "cubic", "neighbours_ang": "12 Rh at 2.688", "bader_charge_e": 0.0}, "neighbours_ang": "6 Rh at 2.744, 6 Rh at 2.770", "move_off_the_site_ang": 0.0, "bader_charge_e": 1.58}}], "change_in_the_fault's_energy_for_each_percent_of_those_sites_mJ_per_m2": {"about": "It's an estimate for dilute guests spread at random, with no segregation. One part sums the energies on the 5 atomic planes of Rh nearest the fault, and is uncertain by about 2.0, from the reference alone. The other is from the fault's own stress, as each per cent changes the lattice by +0.228%, taken as alike along all axes.", "r2SCAN": -8.8, "its_parts": {"from_the_sites": -7.1, "from_the_lattice": -1.6}}, "relaxation_volume_at_the_reference_from_the_cell's_pressure_r2SCAN_ang3": 9.4, "clean_fault_r2SCAN": {"energy_mJ_per_m2": 118, "expansion_along_the_normal_ang": 0.0, "volume_for_each_site_ang3": 13.73}, "perfect_crystal_r2SCAN": {"space_group": "Fm-3m (225)", "unstrained_cell_to_which_the_indices_refer": {"a_ang": 3.801, "b_ang": 3.801, "c_ang": 3.801, "alpha": 90.0, "beta": 90.0, "gamma": 90.0}, "bulk_modulus_at_fixed_shape_and_sites_GPa": 281}, "structures_r2SCAN": {"about": "The atoms are those nearest the guest, in Å from it, with z along the fault's normal.", "cell_ang": [[8.063, -4.655, 0.0], [0.0, 9.311, 0.0], [0.0, 0.0, 35.118]], "at_a_height_of_0.0_ang": ["Y 0.000 0.000 0.000", "Rh 1.378 2.380 0.000", "Rh 2.750 0.003 0.000", "Rh -1.373 -2.383 0.000", "Rh 1.373 -2.383 0.000", "Rh -2.750 0.003 0.000", "Rh -1.378 2.380 0.000", "Rh -1.377 0.795 -2.259", "Rh -1.377 0.795 2.259", "Rh 0.000 -1.590 -2.259", "Rh 0.000 -1.590 2.259", "Rh 1.377 0.795 -2.259", "Rh 1.377 0.795 2.259", "Rh -2.675 -1.544 -2.203", "Rh -2.675 -1.544 2.203", "Rh 2.675 -1.544 -2.203", "Rh 2.675 -1.544 2.203", "Rh 0.000 3.089 -2.203", "Rh 0.000 3.089 2.203", "Rh -4.030 -2.327 0.000", "Rh 0.000 4.653 0.000", "Rh 4.030 -2.327 0.000", "Rh -2.694 3.106 -2.218", "Rh -2.694 3.106 2.218", "Rh 1.343 -3.886 -2.218", "Rh 1.343 -3.886 2.218", "Rh -1.345 -0.776 -4.409", "Rh -1.345 -0.776 4.409", "Rh 0.000 1.553 -4.409", "Rh 0.000 1.553 4.409"], "at_the_reference": ["Y 0.000 0.000 0.000", "Rh 1.372 2.376 0.000", "Rh 2.744 0.000 0.000", "Rh -1.372 -2.376 0.000", "Rh 1.372 -2.376 0.000", "Rh -2.744 0.000 0.000", "Rh -1.372 2.376 0.000", "Rh 1.378 0.796 -2.267", "Rh -1.378 -0.796 2.267", "Rh 1.378 -0.796 2.267", "Rh 0.000 -1.591 -2.267", "Rh 0.000 1.591 2.267", "Rh -1.378 0.796 -2.267", "Rh 2.675 1.544 2.195", "Rh -2.675 -1.544 -2.195", "Rh 0.000 -3.088 2.195", "Rh 2.675 -1.544 -2.195", "Rh -2.675 1.544 2.195", "Rh 0.000 3.088 -2.195", "Rh 4.032 2.328 0.000", "Rh 0.000 4.655 0.000", "Rh 4.032 -2.328 0.000", "Rh 2.695 -3.107 2.211", "Rh 1.343 -3.887 -2.211", "Rh -1.343 3.887 2.211", "Rh -2.695 3.107 -2.211", "Rh 1.345 0.777 4.417", "Rh -1.345 -0.777 -4.417", "Rh 0.000 -1.553 4.417", "Rh 1.345 -0.777 -4.417"]}, "run_times": ["r²SCAN relaxation of the perfect crystal, in the DFT code (1 atoms): 13 s on 8 vCPUs (AMD EPYC).", "r²SCAN relaxation of a fault, with single points of it and of the perfect crystal, in the DFT code (16 atoms): 461 s on 16 vCPUs (AMD EPYC).", "a search of a guest's sites and forms on the learned potential PET-MAD (192 atoms): 60 s on 16 vCPUs (AMD EPYC).", "r²SCAN runs of the wide cell without a guest, in the DFT code, 2 runs (192 atoms): 551 to 958 s each on 16 vCPUs (AMD EPYC, Intel Xeon).", "r²SCAN relaxation and single point of a guest at one site, in the DFT code, 5 runs (192 atoms): 1,822 to 7,077 s each on 32 vCPUs (AMD EPYC, Intel Xeon).", "PBEsol search for the perfect crystal's volume, in the DFT code (1 atoms): 7 s on 8 vCPUs (AMD EPYC).", "PBEsol single points on r²SCAN's structures, in the DFT code, 3 runs (192 atoms): 944 to 1,643 s each on 16 vCPUs (AMD EPYC, Intel Xeon).", "RPBE search for the perfect crystal's volume, in the DFT code (1 atoms): 8 s on 8 vCPUs (AMD EPYC).", "RPBE single points on r²SCAN's structures, in the DFT code, 3 runs (192 atoms): 1,461 to 3,182 s each on 16 vCPUs (AMD EPYC 9755, Intel Xeon)."]}